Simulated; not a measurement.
{"formula": "AuSnSbTe3", "space_group": "P2_1/m", "property": "Mössbauer parameters", "of": {"nucleus": "119Sn"}, "method": {"name": "r²SCAN+rVV10", "program": "dft", "known_error": "In our tests its isomer shifts missed 27 measured ones by 0.12 mm/s on average, and its splittings were typically a quarter off, and too large for tin(II)."}, "notes": ["The parameters are for atoms at rest. Velocities are for the γ ray of 23.87 keV. The splitting has the sign of eQVzz, for the excited level's tabulated quadrupole moment Q of −132 mb (Stone, IAEA, INDC(NDS)-0833, 2021).", "The isomer shift is against CaSnO₃ or SnO₂, from the density at the nucleus by a straight line that is fitted to the measured shifts of 27 sites. How well it ranks similar crystals hasn't been tested.", "Spin–orbit coupling is left out, which can move the gradients at and beside Au, Sn, Sb and Te. In our tests it moved some heavy elements' by next to nothing, and Bi's in Bi₂Se₃ by over half.", "The remaining notes are on the crystal's structure and ground state.", "Without spin–orbit coupling, a narrow gap in r²SCAN+rVV10 of a compound of Sb, Te, Hg or Tl can be too wide as well as too narrow."], "values": {"sites": {"Sn": {"isomer_shift_mm_per_s": 3.52, "quadrupole_splitting_mm_per_s": -0.51, "Vzz_1e21_V_per_m2": 5.74, "asymmetry": 0.68, "Vzz_axis": "at 49° to its shortest bond (to Au)"}}}, "structure": {"cell": {"a": 8.457, "b": 4.308, "c": 10.024, "beta": 101.34}, "sites": [["Au", "2e", 0.0767, 0.25, 0.082], ["Sn", "2e", 0.1768, 0.25, 0.804], ["Sb", "2e", 0.6659, 0.25, 0.638], ["Te", "2e", 0.0777, 0.25, 0.3579], ["Te", "2e", 0.5869, 0.25, 0.3426], ["Te", "2e", 0.7152, 0.25, 0.9688]], "relaxed_in": "r²SCAN+rVV10", "starting_structure": "a calculated one from the Alexandria database"}, "ground_state": {"method": "r²SCAN+rVV10", "program": "dft", "energy_above_hull_meV_per_atom": 84, "magnetic_order": "none"}, "notes_on_the_results": {"notes": ["By Löwdin's projections, Sn's valence shell holds 1.90 s and 1.99 p electrons, of which the p orbital along the axis of Vzz holds 0.66 electrons, and the two across it 0.67 each on average. These counts move charge from anions to cations, so they compare only between sites with like neighbours, and to about 0.03 electron. In our tests an imbalance of under 0.2 electron followed the gradient poorly. In a few test crystals an s electron was worth about +3.6 mm/s of shift, and a p electron −0.4."]}, "run_times": {"this_property": ["r²SCAN+rVV10 single point with electric field gradients (12 atoms, 120 k-points): 13 s on 16 vCPUs (AMD EPYC).", "r²SCAN+rVV10 single point (12 atoms, 120 k-points): 18 s on 16 vCPUs (AMD EPYC).", "Together these used 8.3 vCPU-minutes."]}}